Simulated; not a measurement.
{"formula": "SrCa2Sn3Te6", "space_group": "C2/m", "property": "relaxed structure and formation energy", "method": {"name": "r²SCAN+rVV10", "program": "our DFT code", "known_error": "On compounds with a large volume per atom in our tests, it missed measured formation enthalpies by 0.06 eV per atom and volumes by 1.7% on average. Its competing phases and elements may have used any of our builds. Put on one zero, their energies agreed within 0.13 meV per atom in nine of ten, but about one magnetic run in fifty ended in another state."}, "notes": ["A learned potential took the relaxation's first steps, and DFT finished it. No distortion of lower symmetry was looked for, except any that an order of spins or orbitals brings, so the crystal may be unstable against one.", "The values with spin–orbit coupling rest on a further run, with no atom moved. All the others leave it out. In our tests on six compounds, our DFT code and VASP differed by 0.01 eV per atom on average in the coupling's effect on the formation energy.", "The hull is built from a list of measured and predicted phases of these elements, in the same method. Most of those were relaxed by a learned potential and then loosely by DFT, which in a few left the potential's cell as it was.", "A label such as Sn1 counts that element's sites, in the structure's order.", "The formation energy is relative to fcc Sr (ferromagnetic in r²SCAN+rVV10, unlike the real metal; the moments lower that metal by about 8 meV per Sr atom), fcc Ca, grey Sn and trigonal Te.", "Our list of phases has no other structure of this formula, so none was compared.", "The gap in r²SCAN+rVV10 is typically 20 to 30% too narrow, by our tests.", "With spin–orbit coupling a gap in r²SCAN+rVV10 is usually too narrow, so it needn't be nearer the real one than the gap without."], "structure": {"cell": {"a": 19.835, "b": 4.532, "c": 9.125, "beta": 103.71}, "sites": [["Sr", "2a", 0, 0, 0], ["Ca", "4i", 0.3321, 0, 0.6644], ["Sn", "2c", 0, 0, 0.5], ["Sn", "4i", 0.3328, 0, 0.168], ["Te", "4i", 0.1669, 0, 0.5839], ["Te", "4i", 0.1708, 0, 0.088], ["Te", "4i", 0.4974, 0, 0.7406]], "relaxed_in": "r²SCAN+rVV10", "before_relaxation": {"source": "a calculated one from the Alexandria database", "space_group": "C2/m", "cell": {"a": 20.019, "b": 4.572, "c": 9.203, "beta": 103.67}, "sites": [["Sr", "2a", 0, 0, 0], ["Ca", "4i", 0.3321, 0, 0.6648], ["Sn", "2c", 0, 0, 0.5], ["Sn", "4i", 0.3329, 0, 0.1681], ["Te", "4i", 0.167, 0, 0.5832], ["Te", "4i", 0.1707, 0, 0.0881], ["Te", "4i", 0.4974, 0, 0.7411]]}}, "values": {"formation_energy_eV_per_atom": -1.066, "energy_above_hull_meV_per_atom": 58, "cohesive_energy_eV_per_atom": 3.72, "band_gap_eV": 1.36, "gap_is_direct": true, "least_direct_gap_eV": 1.36, "density_g_per_cm3": 5.37, "volume_Å3_per_atom": 33.2, "magnetic_order": "none", "formation_energy_with_spin_orbit_eV_per_atom": -1.053, "band_gap_with_spin_orbit_eV": 1.15, "least_direct_gap_with_spin_orbit_eV": 1.15, "dimensions_of_bonding": 3, "is_polar": false, "nearest_neighbours_Å": {"Sn–Te": 3.12, "Ca–Te": 3.18, "Sr–Te": 3.27}, "neighbours": {"Sr": "6 Te (4 at 3.27 and 2 at 3.29 Å) [SrTe₆ octahedron]", "Ca": "6 Te (1 at 3.18, 1 at 3.19 and 4 at 3.21 Å) [CaTe₆ octahedron]", "Sn1": "6 Te (4 at 3.16 and 2 at 3.22 Å) [SnTe₆ octahedron]", "Sn2": "6 Te at 3.12 to 3.27 Å [SnTe₆ octahedron]", "Te1": "3 Ca (1 at 3.18 and 2 at 3.21 Å) and 3 Sn (2 at 3.20 and 1 at 3.22 Å)", "Te2": "3 Sn (1 at 3.12 and 2 at 3.24 Å), 2 Ca at 3.21 Å and 1 Sr at 3.29 Å", "Te3": "3 Sn (2 at 3.16 and 1 at 3.27 Å), 1 Ca at 3.19 Å and 2 Sr at 3.27 Å"}, "lowest_mixture_of_other_formulas": [{"formula": "SnTe", "space_group": "Fm-3m", "share_of_atoms": 0.5, "formation_energy_eV_per_atom": -0.283, "structure_is_from": "the Materials Project"}, {"formula": "CaTe", "space_group": "Fm-3m", "share_of_atoms": 0.333, "formation_energy_eV_per_atom": -1.927, "structure_is_from": "the Materials Project"}, {"formula": "SrTe", "space_group": "Fm-3m", "share_of_atoms": 0.167, "formation_energy_eV_per_atom": -2.04, "structure_is_from": "the Materials Project"}], "energy_above_that_mixture_meV_per_atom": 58}, "notes_on_the_results": {"notes": ["Through its 6 Te, Sr shares edges with 2 Sr, 4 Ca and 6 Sn, and corners with 6 Sn. Through its 6 Te, Ca shares edges with 2 Sr, 4 Ca and 6 Sn, and corners with 6 Sn. Through its 6 Te, Sn1 shares edges with 2 Sr, 4 Ca and 6 Sn, and corners with 4 Sr and 2 Ca. Through its 6 Te, Sn2 shares edges with 2 Sr, 4 Ca and 6 Sn, and corners with 1 Sr and 5 Ca.", "No moments survive from a start with parallel spins.", "The band gap is direct, at the zone-boundary point k = (1, 0, −0.5). Here k is in the reciprocal axes of the conventional cell."]}, "run_times": {"relaxation_and_ground_state": ["The learned potential PET-MAD, first guess at the structure, which DFT may not use (12 atoms): 10 s on 4 vCPUs (Intel Xeon).", "Our DFT code, r²SCAN+rVV10 single point, 2 runs (12 atoms): 14 s (25 k-points) and 16 s (24 k-points, spin-polarised) on 4 vCPUs (AMD EPYC).", "Our DFT code, r²SCAN+rVV10 single point (12 atoms, 96 k-points): 10 s on 16 vCPUs (AMD EPYC).", "Our DFT code, r²SCAN+rVV10 relaxation (12 atoms, 24 k-points, 5 steps): 9 s on 16 vCPUs (AMD EPYC).", "Our DFT code, r²SCAN+rVV10 single point with band energies (12 atoms, 24 k-points, bands at 76 k-points): 17 s on 16 vCPUs (AMD EPYC).", "Our DFT code, r²SCAN+rVV10 single point with band energies (12 atoms, 24 k-points, bands at 19 k-points): 25 s on 4 vCPUs (AMD EPYC).", "Our DFT code, r²SCAN+rVV10+SOC single point with band energies, 2 runs (12 atoms, 25 k-points): 16 s (bands at 11 k-points) and 25 s (with a search for the band edges over many further k-points) on 16 vCPUs (AMD EPYC).", "Together these used 25 vCPU-minutes."]}}